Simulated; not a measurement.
{"formula": "TaFeRhIr", "space_group": "I-4m2", "property": "relaxed structure and formation energy", "method": {"name": "r²SCAN", "program": "dft", "known_error": "On magnetic metals in our tests, it missed measured formation enthalpies by 0.08 eV per atom and volumes by 2% on average. Its competing phases and elements may have used any of our builds. Put on one zero, their energies agreed within 0.13 meV per atom in nine of ten, but about one magnetic run in fifty ended in another state."}, "notes": ["A learned potential took the relaxation's first steps, and DFT finished it. No distortion of lower symmetry was looked for, except any that an order of spins or orbitals brings, so the crystal may be unstable against one.", "The values with spin–orbit coupling rest on a further run, with no atom moved and the spins started along c. All the others leave it out.", "The hull is built from a list of measured and predicted phases of these elements, in the same method. Most of those were relaxed by a learned potential and then loosely by DFT, which in a few left the potential's cell as it was.", "In our tests the cohesive energies of 22 transition metals missed by 0.4 eV per atom on average, and a compound carries its elements' errors in proportion.", "The states at the Fermi level are averaged over about 0.1 eV.", "Our list of phases has no other structure of this formula, so none was compared.", "r²SCAN puts the magnetic metals Cr, Fe and Co too low in energy beside many of their compounds, so one that has been made can seem unstable, most of all where that element is among its competing phases. In our tests, the formation energies of CoSb, Co₂P, Zr₂Co, HfCo₂, FeGe, FeSi and Cr₃Si lay about 0.1 to 0.2 eV per atom above measured ones, but those of Pt's alloys with Cr or Fe (CrPt₃, FePt, FePt₃ and Fe₃Pt) lay about as far below.", "r²SCAN can give a metal moments that are too large, or that the real one lacks, and can choose the wrong order."], "values": {"formation_energy_eV_per_atom": -0.486, "energy_above_hull_meV_per_atom": 23, "cohesive_energy_eV_per_atom": 6.78, "band_gap_eV": 0.0, "states_at_fermi_level_per_eV_per_atom": 0.41, "unenhanced_sommerfeld_coefficient_mJ_per_K2_per_mol_of_atoms": 0.96, "density_g_per_cm3": 15.25, "volume_Å3_per_atom": 14.48, "magnetic_order": "antiferromagnetic", "kind_of_order_is_decided_in_this_method": true, "net_moment_μB_per_formula_unit": 0.0, "formation_energy_with_spin_orbit_eV_per_atom": -0.488, "band_gap_with_spin_orbit_eV": 0.0, "states_at_fermi_level_with_spin_orbit_per_eV_per_atom": 0.42, "dimensions_of_bonding": 3, "is_polar": false, "nearest_neighbours_Å": {"Fe–Rh": 2.7, "Ta–Ir": 2.7, "Ta–Rh": 2.7}, "neighbours": {"Ta": "4 Rh at 2.70 Å, 4 Ir at 2.70 Å and 4 Fe at 2.82 Å [cuboctahedron]", "Fe": "4 Rh at 2.70 Å, 4 Ir at 2.70 Å and 4 Ta at 2.82 Å [cuboctahedron]", "Rh": "4 Ta at 2.70 Å, 4 Fe at 2.70 Å and 4 Ir at 2.82 Å [cuboctahedron]", "Ir": "4 Ta at 2.70 Å, 4 Fe at 2.70 Å and 4 Rh at 2.82 Å [cuboctahedron]"}, "shortest_distances_of_other_pairs_Å": {"Ta–Ta": 3.99, "Fe–Fe": 3.99, "Rh–Rh": 3.99, "Ir–Ir": 3.99}, "lowest_mixture_of_other_formulas": [{"formula": "TaIr2", "space_group": "I4_1/amd", "share_of_atoms": 0.375, "formation_energy_eV_per_atom": -0.723, "structure_is_from": "our own calculations"}, {"formula": "TaRh2", "space_group": "I4_1/amd", "share_of_atoms": 0.375, "formation_energy_eV_per_atom": -0.633, "structure_is_from": "our own calculations"}, {"formula": "Fe", "share_of_atoms": 0.25}], "energy_above_that_mixture_meV_per_atom": 23}, "structure": {"cell": {"a": 3.989, "c": 7.279}, "sites": [["Ta", "2a", 0, 0, 0], ["Fe", "2b", 0, 0, 0.5], ["Rh", "2c", 0, 0.5, 0.25], ["Ir", "2d", 0, 0.5, 0.75]], "relaxed_in": "r²SCAN", "before_relaxation": {"source": "a calculated one from the Alexandria database", "space_group": "I-4m2", "cell": {"a": 3.975, "c": 7.432}, "sites": [["Ta", "2a", 0, 0, 0], ["Fe", "2b", 0, 0, 0.5], ["Rh", "2c", 0, 0.5, 0.25], ["Ir", "2d", 0, 0.5, 0.75]]}}, "notes_on_the_results": {"notes": ["The formation energy is relative to bcc Ta, ferromagnetic bcc Fe, fcc Rh and fcc Ir."]}, "run_times": {"relaxation_and_ground_state": ["The learned potential PET-OMat, first guess at the structure, which DFT may not use (4 atoms): 10 s on 4 vCPUs (AMD EPYC).", "r²SCAN single point, 8 runs: from 8 s (4 atoms, 800 k-points, light settings) to 41 s (8 atoms, 432 k-points, spin-polarised, light settings) on 4 vCPUs, summing to 2.5 min.", "r²SCAN single point, 3 runs (spin-polarised): from 20 s (16 atoms, 392 k-points) to 39 s (8 atoms, 810 k-points) on 16 vCPUs, summing to 87 s.", "r²SCAN relaxation (4 atoms, 800 k-points, spin-polarised, 5 steps): 39 s on 4 vCPUs (Intel Xeon).", "r²SCAN relaxation, 3 runs (spin-polarised): from 16 s (4 atoms, 3,456 k-points, 5 steps) to 43 s (8 atoms, 810 k-points, 5 steps) on 16 vCPUs, summing to 88 s.", "r²SCAN single point with band energies (16 atoms, 392 k-points, bands at 99 k-points, spin-polarised): 44 s on 16 vCPUs (AMD EPYC).", "r²SCAN single point with density of states (16 atoms, 75 k-points, 600-point k-mesh for the density of states, spin-polarised): 27 s on 16 vCPUs (Intel Xeon).", "r²SCAN+SOC single point with density of states (16 atoms, 75 k-points, 600-point k-mesh for the density of states): 2.3 min on 16 vCPUs (AMD EPYC).", "Together these used 1.9 vCPU-hours."]}}